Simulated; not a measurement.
{"formula": "BaMnB2O5", "space_group": "P2_1/c", "property": "Bader charges", "method": {"name": "r²SCAN+U (U = 1.7 eV on Mn), with Bader's analysis of the density", "program": "our DFT code", "known_error": "In our tests on over 100 crystals, our DFT code's and VASP's mean charges of an element differed by 0.01 e in the median, and by about 0.3 e at most, in perchlorates, where our DFT code's match a calculation with all the electrons."}, "notes": ["Sites are numbered by element in the order of the structure's list, and are given only where an element's atoms differ by 0.05 e or more.", "A Bader charge is not an oxidation state: in a salt it's usually smaller, and in an alloy it also counts how the atoms share the space.", "Our own script averages the atoms' charges, and gives any maximum of the density on a bond between two like atoms of a non-metal or metalloid to those atoms.", "The remaining notes are on the crystal's structure and ground state.", "In our tests on oxides of divalent Mn or Ni, the gap in r²SCAN with a U was mostly too narrow, by up to 1.8 eV.", "r²SCAN+U can choose the wrong magnetic order, or give one to a crystal that really has none."], "values": {"mean_charges_e": {"Ba": 1.66, "Mn": 1.53, "B": 2.4, "O": -1.6}, "charges_of_unlike_sites_e": {"O1": -1.59, "O2": -1.65, "O3": -1.58, "O4": -1.59, "O5": -1.58}, "mean_basin_volumes_Å3": {"Ba": 23.8, "Mn": 11.6, "B": 1.6, "O": 15.7}}, "structure": {"cell": {"a": 8.294, "b": 8.668, "c": 6.524, "beta": 92.74}, "sites": [["Ba", "4e", 0.1493, 0.0804, 0.224], ["Mn", "4e", 0.4681, 0.6882, 0.4702], ["B", "4e", 0.1792, 0.7171, 0.146], ["B", "4e", 0.2955, 0.0509, 0.6985], ["O", "4e", 0.0455, 0.7019, 0.594], ["O", "4e", 0.1737, 0.5538, 0.1233], ["O", "4e", 0.3232, 0.7183, 0.7188], ["O", "4e", 0.3305, 0.1693, 0.5724], ["O", "4e", 0.3608, 0.0299, 0.8906]], "relaxed_in": "r²SCAN+U (U = 1.7 eV on Mn)", "starting_structure": "a calculated one from the Materials Cloud three-dimensional crystals database, as copied in the data set Massive Atomic Diversity"}, "ground_state": {"method": "r²SCAN+U", "program": "our DFT code", "energy_above_hull_meV_per_atom": 0, "magnetic_order": "antiferromagnetic"}, "run_times": {"this_property": ["Our DFT code, r²SCAN+U single point with Bader charges (36 atoms, 90 k-points, spin-polarised): 1.8 min on 16 vCPUs (AMD EPYC)."]}}